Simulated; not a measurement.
{"formula": "Y3Ru2Sn7", "space_group": "Cmmm", "property": "electric field gradients and quadrupole couplings", "method": {"name": "r²SCAN", "program": "dft", "known_error": "In our tests on 74 crystals, 83 quadrupole couplings of various elements lay typically 10% from the measured ones, and within 25% four times in five, though small ones can be far off."}, "notes": ["The gradients are for atoms at rest. Vzz is the tensor's principal value of largest size. A coupling is the size of eQVzz/h, for the isotope's tabulated quadrupole moment Q (Stone, IAEA, INDC(NDS)-0833, 2021). A site's number counts its element's sites in the structure's order.", "Spin–orbit coupling is left out, which can move the gradients at and beside Sn. In our tests it moved some heavy elements' by next to nothing, and Bi's in Bi₂Se₃ by over half."], "caution": "Some of these results are doubtful; see the notes after them.", "values": {"sites": {"Y1": {"Vzz_1e21_V_per_m2": -3.77, "asymmetry": 0.74}, "Y2": {"Vzz_1e21_V_per_m2": 0.61, "asymmetry": 0.23}, "Ru": {"Vzz_1e21_V_per_m2": -2.15, "asymmetry": 0.03, "Vzz_axis": "along b (towards a neighbouring Sn)", "isotope": "101Ru", "quadrupole_coupling_size_MHz": 23.9, "highest_NQR_line_MHz": 7.17}, "Sn1": {"Vzz_1e21_V_per_m2": 9.18, "asymmetry": 0.26}, "Sn2": {"Vzz_1e21_V_per_m2": 15.0, "asymmetry": 0.91}, "Sn3": {"Vzz_1e21_V_per_m2": 22.4, "asymmetry": 0.74}, "Sn4": {"Vzz_1e21_V_per_m2": 30.9, "asymmetry": 0.45}}}, "structure": {"cell": {"a": 4.704, "b": 27.452, "c": 4.514}, "sites": [["Y", "2a", 0, 0, 0], ["Y", "4j", 0, 0.3178, 0.5], ["Ru", "4i", 0, 0.1281, 0], ["Sn", "2c", 0.5, 0, 0.5], ["Sn", "4i", 0, 0.2204, 0], ["Sn", "4i", 0, 0.4116, 0], ["Sn", "4j", 0, 0.0846, 0.5]], "relaxed_in": "r²SCAN", "starting_structure": "a calculated one from the Alexandria database"}, "ground_state": {"method": "r²SCAN", "program": "dft", "energy_above_hull_meV_per_atom": 95, "magnetic_order": "none"}, "notes_on_the_results": {"notes": ["At Ru, a coarser mesh of k-points changes the gradient by 5%.", "By Löwdin's projections, Ru's d orbitals hold 7.68 electrons, and dxy + dx²−y² − (dxz + dyz)/2 − dz² is −0.07, with z along the axis of Vzz. These counts move charge from anions to cations, so they compare only between sites with like neighbours, and to about 0.03 electron. A positive imbalance makes Vzz more positive, but uneven p orbitals, which aren't counted, often outweigh it.", "At Y1, Y2, Sn1, Sn2, Sn3 and Sn4, a coarser mesh of k-points may change the gradient by up to a quarter, or by 0.04 × 10²¹ V/m² where it is small.", "Where the asymmetry is near 1, Vzz's sign and axis say little."]}, "run_times": {"this_property": ["r²SCAN single point with electric field gradients, 2 runs (12 atoms): 13 s (324 k-points) and 28 s (630 k-points) on 16 vCPUs (Intel Xeon).", "r²SCAN single point (12 atoms, 324 k-points): 17 s on 16 vCPUs (Intel Xeon).", "Together these used 15 vCPU-minutes."]}}